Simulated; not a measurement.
{"material": "amorphous B₂Sr₂O₅ on GaN", "family": "amorphous insulators on GaN and silicon carbide", "design": {"channel": "GaN", "host": "Sr", "guest": "B", "share": 0.5, "nitrogen": 0}, "what": "one cell of amorphous B₂Sr₂O₅", "formula": "Sr26B26O65", "method": "Quenched from the melt with the learned potential PET-MAD, which also gave the vibrations, and relaxed with its cell in r²SCAN (our DFT code). The gap with vibrations is from one snapshot, so its difference from the gap at rest is noisy. A gap is at Γ. It passes over one filled level for every 20 anions, and up to as many empty ones that are spread over fewer than ten atoms. The optical permittivity is from r²SCAN in VASP.", "check_against_measurements": {"summary": "Barriers for holes were compared with 18 photoemission values from three groups, mostly of simple oxides on GaN. A change of insulator within one group's values was 0.63 eV off, against 1.03 eV for predicting no change, but among the metal oxides alone it was hardly better than predicting no change. Barriers for electrons failed the same check (1.6 eV off, no better than no change), and oxynitrides, the interface's own dipole and the other properties are unchecked.", "properties": {"barrier for holes": {"bar": "missed, with an error in a change of 0.63 eV, where 0.5 was allowed and predicting no change gives 1.03", "least_change_taken_as_resolved": "0.65 eV"}}, "failed": {"barrier for electrons": "an error in a change of 1.63 eV, against a bar of 0.50 and 1.60 for predicting no change"}}, "known_limit": "Against 12 measured cases on GaN and SiC, ten of this method's conduction edges were within about 0.8 eV, as often high as low. MgO's was about 3 eV too low, and that of an oxide of Al and Ti 1.5 eV too high. So a change in the barrier for electrons between insulators was no better than predicting none.", "caveats": ["By our own rule, a cell is partly crystallised if its cations' strongest Bragg peak is over half a perfect crystal's. Glassy ones have 0.15 to 0.4 of it, and some lie between.", "The hybrid's gaps of these glasses can miss those of real films by about 2 eV either way. Silica's is 9.9 eV against a measured 8.9 (Afanas'ev and Stesmans, 2000), and MgO's barriers on GaN are 2.3 eV for holes and 0.1 for electrons, against a measured 1.2 and 2.8 (Supardan and colleagues, 2019)."], "quench_ps": 14.1, "partly_crystallised": false, "density_g_cm3": 3.429, "optical_permittivity_zz": 2.576, "gap_ev": {"r2scan": 4.075, "hse06": 5.173, "dielectric_dependent_pbe0": 7.229, "dielectric_dependent_pbe0_with_vibrations": 6.889}, "cations": {"B": {"anions_around": 3.0, "median_bond_angstrom": 1.375}, "Sr": {"anions_around": 6.769, "median_bond_angstrom": 2.56}}, "largest_force_left_ev_angstrom": 0.059, "structure_from_learned_potential": {"lattice_angstrom": [[12.149, 0.0, 0.0], [0.0, 12.149, 0.0], [0.0, 0.0, 12.149]], "sites_fractional": [["O", 0.6697, 0.3856, 0.632], ["B", 0.5069, 0.706, 0.7221], ["Sr", 0.4493, 0.9927, 0.9629], ["O", 0.6204, 0.0678, 0.6601], ["B", 0.9814, 0.3763, 0.2797], ["O", 0.5926, 0.9113, 0.0905], ["Sr", 0.1742, 0.7522, 0.4886], ["Sr", 0.9097, 0.2139, 0.5156], ["Sr", 0.0819, 0.1739, 0.2586], ["Sr", 0.7266, 0.383, 0.9597], ["O", 0.5374, 0.7065, 0.6123], ["B", 0.6428, 0.5676, 0.137], ["O", 0.3856, 0.9679, 0.4176], ["Sr", 0.993, 0.3645, 0.7936], ["O", 0.2202, 0.681, 0.6861], ["O", 0.6091, 0.1794, 0.2806], ["B", 0.9214, 0.1838, 0.0284], ["B", 0.52, 0.8263, 0.1131], ["O", 0.0527, 0.6605, 0.2121], ["Sr", 0.0054, 0.5041, 0.518], ["O", 0.1704, 0.0564, 0.7401], ["O", 0.8869, 0.4948, 0.9004], ["O", 0.8682, 0.3817, 0.6255], ["O", 0.7175, 0.9571, 0.318], ["O", 0.1939, 0.2423, 0.8014], ["Sr", 0.5441, 0.256, 0.7174], ["O", 0.7889, 0.9218, 0.9538], ["O", 0.3261, 0.9409, 0.6995], ["Sr", 0.3252, 0.5086, 0.6484], ["O", 0.5599, 0.1453, 0.885], ["O", 0.9802, 0.8568, 0.9533], ["Sr", 0.1984, 0.5114, 0.2229], ["O", 0.9331, 0.0152, 0.8598], ["O", 0.0949, 0.5289, 0.6993], ["O", 0.4043, 0.5274, 0.4562], ["O", 0.3104, 0.6551, 0.3366], ["Sr", 0.1001, 0.0432, 0.9694], ["B", 0.1399, 0.1673, 0.7315], ["Sr", 0.3199, 0.7628, 0.8442], ["O", 0.6976, 0.9618, 0.5138], ["Sr", 0.4941, 0.9113, 0.6044], ["Sr", 0.9897, 0.9742, 0.6749], ["B", 0.9855, 0.7448, 0.9357], ["B", 0.083, 0.9785, 0.4396], ["O", 0.8681, 0.8194, 0.6771], ["B", 0.2851, 0.3177, 0.7825], ["B", 0.7169, 0.0122, 0.4115], ["Sr", 0.1871, 0.3253, 0.0194], ["O", 0.4958, 0.7995, 0.2206], ["O", 0.2081, 0.5452, 0.4637], ["O", 0.8648, 0.6711, 0.2641], ["O", 0.9518, 0.1085, 0.1121], ["B", 0.5281, 0.2117, 0.9733], ["O", 0.4602, 0.7833, 0.0263], ["O", 0.3523, 0.3049, 0.6952], ["B", 0.29, 0.9992, 0.3751], ["B", 0.7651, 0.6367, 0.3109], ["O", 0.3264, 0.4059, 0.128], ["O", 0.0881, 0.7001, 0.9448], ["O", 0.7087, 0.3691, 0.1614], ["O", 0.5206, 0.8038, 0.7821], ["B", 0.6984, 0.1989, 0.3391], ["B", 0.769, 0.3554, 0.6766], ["O", 0.2806, 0.0824, 0.2921], ["B", 0.1524, 0.6143, 0.993], ["B", 0.2606, 0.987, 0.7735], ["O", 0.8784, 0.4209, 0.2456], ["O", 0.0041, 0.6799, 0.4037], ["O", 0.4927, 0.1606, 0.0681], ["O", 0.2897, 0.4015, 0.8552], ["Sr", 0.416, 0.507, 0.9772], ["O", 0.8159, 0.0689, 0.6316], ["Sr", 0.8481, 0.8051, 0.4707], ["O", 0.0343, 0.7222, 0.711], ["B", 0.9812, 0.6719, 0.2959], ["B", 0.7126, 0.0383, 0.606], ["O", 0.5334, 0.3253, 0.9622], ["Sr", 0.7007, 0.5817, 0.6162], ["Sr", 0.5226, 0.6424, 0.3439], ["O", 0.1096, 0.5175, 0.0224], ["O", 0.2646, 0.962, 0.8837], ["B", 0.2771, 0.0603, 0.175], ["O", 0.6901, 0.5854, 0.2437], ["B", 0.8939, 0.9298, 0.9198], ["B", 0.3091, 0.5724, 0.4198], ["O", 0.0589, 0.3675, 0.1995], ["B", 0.8414, 0.5909, 0.8684], ["O", 0.0306, 0.8962, 0.4936], ["B", 0.7801, 0.3591, 0.2419], ["O", 0.7307, 0.6548, 0.4147], ["O", 0.8898, 0.6417, 0.6022], ["O", 0.8875, 0.6907, 0.9196], ["O", 0.9993, 0.3413, 0.3835], ["Sr", 0.5031, 0.3325, 0.1787], ["O", 0.2598, 0.6451, 0.0114], ["O", 0.0504, 0.1944, 0.6745], ["Sr", 0.3037, 0.7702, 0.1654], ["O", 0.7363, 0.1254, 0.4207], ["O", 0.4555, 0.6177, 0.7733], ["O", 0.8103, 0.1957, 0.0068], ["O", 0.3314, 0.9699, 0.1396], ["Sr", 0.9203, 0.5538, 0.0938], ["O", 0.772, 0.2854, 0.3305], ["O", 0.7705, 0.2967, 0.7747], ["B", 0.1163, 0.6384, 0.703], ["O", 0.1912, 0.9454, 0.4014], ["O", 0.7502, 0.6061, 0.8091], ["B", 0.9253, 0.7242, 0.668], ["O", 0.2154, 0.1295, 0.1138], ["Sr", 0.7562, 0.0345, 0.1246], ["O", 0.5351, 0.5389, 0.1439], ["Sr", 0.7561, 0.1055, 0.83], ["O", 0.042, 0.0794, 0.4249], ["Sr", 0.5074, 0.0067, 0.2581], ["Sr", 0.6686, 0.7556, 0.9246], ["O", 0.703, 0.5863, 0.0455], ["O", 0.0031, 0.2344, 0.968]]}, "structure_after_r2scan": {"lattice_angstrom": [[11.746, -0.014, -0.015], [-0.014, 12.325, 0.032], [-0.015, 0.032, 12.041]], "sites_fractional": [["O", 0.6555, 0.3854, 0.6456], ["B", 0.5073, 0.7246, 0.7043], ["Sr", 0.4494, 0.9854, 0.9591], ["O", 0.6117, 0.0722, 0.6627], ["B", 0.991, 0.387, 0.3009], ["O", 0.5959, 0.9051, 0.0906], ["Sr", 0.1769, 0.7621, 0.511], ["Sr", 0.9226, 0.2202, 0.5211], ["Sr", 0.0869, 0.182, 0.2584], ["Sr", 0.7305, 0.358, 0.9762], ["O", 0.5383, 0.7337, 0.593], ["B", 0.6272, 0.5724, 0.1263], ["O", 0.3889, 0.9708, 0.4123], ["Sr", 0.9838, 0.3612, 0.7986], ["O", 0.2159, 0.6589, 0.7052], ["O", 0.6013, 0.1924, 0.3196], ["B", 0.9213, 0.168, 0.0363], ["B", 0.5132, 0.8275, 0.115], ["O", 0.0757, 0.6705, 0.2068], ["Sr", 0.9905, 0.5124, 0.5144], ["O", 0.1798, 0.0587, 0.7122], ["O", 0.8744, 0.4867, 0.9154], ["O", 0.8598, 0.3798, 0.6293], ["O", 0.7276, 0.9554, 0.3152], ["O", 0.2, 0.226, 0.8162], ["Sr", 0.537, 0.2501, 0.7254], ["O", 0.7926, 0.9027, 0.9345], ["O", 0.2797, 0.8998, 0.6613], ["Sr", 0.3233, 0.4989, 0.6533], ["O", 0.5541, 0.1459, 0.8995], ["O", 0.9927, 0.8479, 0.9421], ["Sr", 0.2067, 0.5109, 0.2351], ["O", 0.9422, 0.0073, 0.8533], ["O", 0.0759, 0.5175, 0.7052], ["O", 0.4064, 0.5351, 0.4672], ["O", 0.3036, 0.6629, 0.3525], ["Sr", 0.1161, 0.041, 0.9641], ["B", 0.1448, 0.1646, 0.7322], ["Sr", 0.3168, 0.7524, 0.8496], ["O", 0.6892, 0.9859, 0.5041], ["Sr", 0.4804, 0.925, 0.5935], ["Sr", 0.9872, 0.9788, 0.6607], ["B", 0.9973, 0.7363, 0.9395], ["B", 0.0849, 0.9788, 0.429], ["O", 0.8656, 0.823, 0.6644], ["B", 0.2862, 0.3064, 0.7875], ["B", 0.7307, 0.0211, 0.4018], ["Sr", 0.185, 0.326, 0.0221], ["O", 0.4797, 0.8113, 0.2228], ["O", 0.2035, 0.5484, 0.4792], ["O", 0.8829, 0.7118, 0.2406], ["O", 0.9675, 0.0926, 0.1128], ["B", 0.5261, 0.2016, 0.9968], ["O", 0.456, 0.7826, 0.0258], ["O", 0.342, 0.296, 0.6907], ["B", 0.2921, 0.9956, 0.362], ["B", 0.7717, 0.6708, 0.2603], ["O", 0.3271, 0.397, 0.1427], ["O", 0.1061, 0.6957, 0.9422], ["O", 0.7449, 0.39, 0.1766], ["O", 0.5086, 0.8169, 0.772], ["B", 0.706, 0.2108, 0.3538], ["B", 0.7601, 0.3522, 0.6839], ["O", 0.2887, 0.0766, 0.2772], ["B", 0.1605, 0.6066, 0.9987], ["B", 0.2507, 0.9688, 0.7423], ["O", 0.8882, 0.4504, 0.3044], ["O", 0.0085, 0.6861, 0.3967], ["O", 0.4946, 0.1441, 0.0898], ["O", 0.3008, 0.3896, 0.859], ["Sr", 0.4253, 0.4948, 0.995], ["O", 0.8124, 0.0812, 0.6294], ["Sr", 0.839, 0.8028, 0.4544], ["O", 0.0261, 0.71, 0.6933], ["B", 0.9965, 0.6899, 0.286], ["B", 0.706, 0.0511, 0.6021], ["O", 0.5324, 0.3136, 0.9962], ["Sr", 0.6767, 0.5774, 0.6338], ["Sr", 0.5175, 0.6653, 0.3583], ["O", 0.1087, 0.5129, 0.0214], ["O", 0.2745, 0.9555, 0.8526], ["B", 0.2711, 0.0621, 0.1599], ["O", 0.7232, 0.6383, 0.1601], ["B", 0.9022, 0.9169, 0.9052], ["B", 0.306, 0.5796, 0.4339], ["O", 0.0445, 0.3792, 0.2018], ["B", 0.8447, 0.5867, 0.8795], ["O", 0.0242, 0.8999, 0.4802], ["B", 0.7922, 0.3838, 0.2755], ["O", 0.7236, 0.6675, 0.3598], ["O", 0.863, 0.6467, 0.5885], ["O", 0.8992, 0.6767, 0.9407], ["O", 0.0292, 0.3397, 0.3945], ["Sr", 0.5078, 0.3348, 0.2043], ["O", 0.27, 0.6313, 0.0276], ["O", 0.0505, 0.1998, 0.6831], ["Sr", 0.2798, 0.7735, 0.1746], ["O", 0.775, 0.1269, 0.3967], ["O", 0.4767, 0.6259, 0.7513], ["O", 0.8044, 0.1663, 0.0211], ["O", 0.2974, 0.9657, 0.1133], ["Sr", 0.9238, 0.5405, 0.1086], ["O", 0.7657, 0.3091, 0.3589], ["O", 0.7649, 0.2903, 0.7813], ["B", 0.1058, 0.6234, 0.7066], ["O", 0.1904, 0.9395, 0.382], ["O", 0.763, 0.6153, 0.809], ["B", 0.9114, 0.7233, 0.6551], ["O", 0.2198, 0.1447, 0.1062], ["Sr", 0.7869, 0.9861, 0.1216], ["O", 0.5442, 0.541, 0.1969], ["Sr", 0.7544, 0.0962, 0.8338], ["O", 0.0559, 0.0838, 0.4261], ["Sr", 0.5154, 0.0179, 0.2528], ["Sr", 0.6542, 0.7437, 0.9239], ["O", 0.6273, 0.5533, 0.015], ["O", 0.9936, 0.2327, 0.9754]]}, "run_times": ["r²SCAN and HSE06 on the channel's crystal in our DFT code (4 atoms): 11 s on 16 vCPUs (Intel Xeon).", "melt, quench and vibrations of the glass with PET-MAD, 6 runs (117 atoms): 2,378 to 2,568 s each on 4 vCPUs (AMD EPYC).", "r²SCAN relaxation of the glass in our DFT code, 6 runs (117 atoms): 240 to 799 s each on 16 vCPUs (AMD EPYC, Intel Xeon).", "levels of the glass in our DFT code, once with HSE06 and twice with dielectric-dependent PBE0, 6 runs (117 atoms): 255 to 711 s each on 16 vCPUs (AMD EPYC, Intel Xeon).", "melt and quench of the insulator on the channel with PET-MAD, 10 runs (294 atoms): 847 to 1,697 s each on 16 vCPUs (AMD EPYC, Intel Xeon).", "r²SCAN relaxation of the stack in our DFT code, 10 runs (384 atoms): 709 to 1,377 s each on 16 vCPUs (Intel Xeon)."]}